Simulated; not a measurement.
{"formula": "CoPd4Cu", "space_group": "P4/mmm", "property": "optical response and colour of a metal", "method": {"name": "r²SCAN", "program": "dft", "known_error": "In our tests on 21 metals, its reflectance near 633 nm missed the measured one by 4 percentage points in the median, but by 19 to 28 in copper, TiN and AuAl₂, and in an earlier test by 38 in VN."}, "notes": ["The spectrum is that of independent particles, without local fields or spin–orbit coupling. The free electrons' damping isn't calculated, but taken as 0.1 eV. The transitions between bands are smeared by 0.1 eV, and their lifetimes, which would smooth peaks and dips, are left out.", "A reflectance is a flat surface's at normal incidence, and the colour is that of its mirror reflection in daylight. They and ε are means over polarisations. The film is free-standing and has that mean ε, and the sunlight is AM1.5G. The sphere is far smaller than the wavelength, and a value for a range is a mean over photon energy.", "These are the figures of the magnetic order that is given, and can change much with that order. The plasma energy and colour can be far off if the moments are false.", "The lowest plasmon is taken as the first energy at which ε₁ rises through zero with an ε₂ under 2, or under 5 if that zero is sharp. The strongest peak of energy loss can lie far higher.", "The remaining notes are on the crystal's structure and ground state.", "r²SCAN puts the magnetic metals Cr, Fe and Co too low in energy beside many of their compounds, so one that has been made can seem unstable, most of all where that element is among its competing phases.", "r²SCAN can give a metal moments that are too large, or that the real one lacks, and can choose the wrong order."], "caution": "The crystal's structure or ground state is in some doubt; see the notes after the results.", "structure": {"cell": {"a": 2.72, "c": 11.2}, "sites": [["Co", "1a", 0, 0, 0], ["Pd", "2g", 0, 0, 0.3415], ["Pd", "2h", 0.5, 0.5, 0.158], ["Cu", "1d", 0.5, 0.5, 0.5]], "relaxed_in": "r²SCAN", "starting_structure": "a calculated one from the Alexandria database"}, "values": {"unscreened_plasma_energy_of_free_electrons_eV": 6.26, "least_unscreened_plasma_energy_over_polarisations_eV": 5.1, "polarisation_of_plasmon_and_onset": "across c", "lowest_plasmon_eV": 7.89, "interband_onset_eV": null, "reflectance_percent": {"450 nm": 61, "550 nm": 69, "633 nm": 71, "650 nm": 72}, "permittivity_at_633_nm": {"ε1": -15, "ε2": 19}, "interband_ε2": {"0.5 eV": 63, "0.75 eV": 50, "1 eV": 40, "1.25 eV": 42, "1.5 eV": 32, "2 eV": 18, "3 eV": 10, "5 eV": 5.4}, "plasmonic_quality_−ε1/ε2_at_633_nm": 0.8, "colour_CIELAB": {"L*": 86, "a*": -1, "b*": 6, "C*": 6}, "sunlight_absorbed_by_an_opaque_piece_percent": 28, "daylight_through_a_10_nm_film_percent": 24, "width_of_hyperbolic_range_eV": 0.0, "absorption_of_a_small_sphere_in_water_um2_per_um3": {"400 to 700 nm": 17, "700 to 1350 nm": 3.2}, "mean_interband_ε2_from_800_to_2500_nm": 44}, "ground_state": {"method": "r²SCAN", "program": "dft", "energy_above_hull_meV_per_atom": 5, "magnetic_order": "ferromagnetic", "kind_of_order_is_decided_in_this_method": false}, "notes_on_the_results": {"notes": ["The free electrons' plasma energy is 6.26 eV (6.8 across c and 5.1 along c). The plasmon is given for light polarised across c, where the crystal conducts best. With the transitions between bands, the lowest plasmon lies at 7.89 eV, where that polarisation's ε₁ rises through zero and ε₂, with the free electrons' part, is 1.9. By axis, the lowest plasmons are: 7.89 eV across c and 7.76 eV along c.", "For light polarised across c, the ε₂ of the transitions between bands is already over 1 at 0.3 eV, the lowest energy that is looked at, so no onset is given. A clear window, in which it stays under 1 just above the plasmon, is looked for only where the plasmon lies under 5 eV.", "At 633 nm, depending on the polarisation, it reflects 72% across c and 70% along c, a contrast of 2 points.", "The absorption of a small sphere of it in water has no strong, clear peak between 0.5 and 5 eV, but rises to 93 μm² per μm³ by 5 eV. The sphere's plasmon needs ε₁ near −3.5 and a small ε₂.", "From 7.76 eV to 7.88 eV, ε₁ is negative for one polarisation and positive for another. But to count as hyperbolic it has to be larger in size than ε₂ in both, and no such range is 0.05 eV wide. Within that stretch it comes nearest at 7.82 eV, where ε is −0.08 + 2.0i across c and 0.09 + 1.9i along c.", "The remaining notes are on the crystal's structure and ground state.", "The magnetic order is undecided, since the lowest states are too close to rank with confidence."]}, "run_times": {"this_property": ["r²SCAN single point with independent-particle optics (6 atoms, 1,296 k-points, 52 empty bands, k·p interpolation between the k-points, spin-polarised): 69 min on 4 vCPUs (AMD EPYC)."]}}